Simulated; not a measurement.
{"formula": "CeAsO3", "space_group": "P2_1/m", "property": "relaxed structure and formation energy", "method": {"name": "r²SCAN+U (U = 1 eV on Ce)", "program": "dft", "known_error": "On oxides and halides of Ce and uranium in our tests, it missed measured formation enthalpies by 0.04 eV per atom on average."}, "notes": ["A learned potential took the relaxation's first steps, and DFT finished it. No distortion of lower symmetry was looked for, except any that an order of spins or orbitals brings, so the crystal may be unstable against one.", "The hull is built from a list of measured and predicted phases of these elements, in the same method. Most of those were relaxed by a learned potential and then loosely by DFT, which in a few left the potential's cell as it was.", "The energies of the metals with a U, and of O₂, F₂ and Cl₂, each have a shift that is fitted to measured formation enthalpies.", "A label such as O1 counts that element's sites, in the structure's order.", "The formation energy is relative to Ce's fitted energy, black As (not its usual form) and O₂'s fitted energy.", "A real form can lie above another if it is made at high pressure or temperature. DFT can also misrank two forms, as r²SCAN puts rutile above anatase, and hcp Co above bcc.", "The electrons with a U may settle in several states, and this is the lowest that a search found in this cell. The moment on Ce is the spin alone, without the orbital moment, which opposes the spin and is usually larger.", "In our tests on UO₂, CeO₂ and CeF₃, the gap in r²SCAN+U was about 1 to 3 eV too narrow (against the measured gaps in Chen and Kaltsoyannis, J. Phys. Chem. C 126, 11426, 2022; Lukens et al., Chemical Science, 2023; and Itoh et al., Journal of Luminescence, 2009).", "r²SCAN+U can choose the wrong magnetic order, or give one to a crystal that really has none."], "caution": "Some of these results are doubtful; see the notes after them.", "values": {"formation_energy_eV_per_atom": -2.72, "energy_above_hull_meV_per_atom": 21, "band_gap_eV": 1.8, "gap_is_direct": true, "least_direct_gap_eV": 1.8, "density_g_per_cm3": 6.3, "volume_Å3_per_atom": 13.86, "magnetic_order": "ferromagnetic", "kind_of_order_is_decided_in_this_method": false, "net_moment_μB_per_formula_unit": 1.0, "dimensions_of_bonding": 3, "is_polar": false, "nearest_neighbours_Å": {"As–O": 1.76, "Ce–O": 2.51}, "neighbours": {"Ce": "9 O at 2.51 to 2.86 Å and 1 As at 3.22 Å [1 more As at 3.33 Å]", "As": "3 O (1 at 1.76 and 2 at 1.77 Å) and 1 Ce at 3.22 Å", "O1": "1 As at 1.76 Å and 3 Ce (1 at 2.59 and 2 at 2.86 Å)", "O2": "1 As at 1.77 Å and 3 Ce (1 at 2.51, 1 at 2.54 and 1 at 2.64 Å)"}, "lowest_mixture_of_other_formulas": [{"formula": "CeAsO4", "space_group": "P2_1/c", "share_of_atoms": 0.6, "formation_energy_eV_per_atom": -2.683, "structure_is_from": "the Materials Project"}, {"formula": "CeO2", "space_group": "Fm-3m", "share_of_atoms": 0.3, "formation_energy_eV_per_atom": -3.768, "structure_is_from": "the Materials Project"}, {"formula": "As", "share_of_atoms": 0.1}], "energy_above_that_mixture_meV_per_atom": 21}, "structure": {"cell": {"a": 4.413, "b": 5.287, "c": 6.166, "beta": 105.45}, "sites": [["Ce", "2e", 0.1626, 0.25, 0.296], ["As", "2e", 0.4224, 0.25, 0.8544], ["O", "2e", 0.8301, 0.25, 0.88], ["O", "4f", 0.3064, 0.0023, 0.657]], "relaxed_in": "r²SCAN+U (U = 1 eV on Ce)", "before_relaxation": {"source": "a calculated one from the Materials Project", "space_group": "P2_1/m", "cell": {"a": 4.41, "b": 5.329, "c": 6.186, "beta": 105.33}, "sites": [["Ce", "2e", 0.163, 0.25, 0.298], ["As", "2e", 0.4206, 0.25, 0.8586], ["O", "2e", 0.8363, 0.25, 0.8845], ["O", "4f", 0.3052, 0.0009, 0.6555]]}}, "notes_on_the_results": {"notes": ["The lowest orders that were compared lie within 1 meV per magnetic atom of each other, so in this method the crystal would order only below about 10 K, if at all, unless other pairs of spins couple more strongly.", "Through its 9 O, Ce shares edges with 8 Ce and 3 As, and corners with 2 Ce and 3 As. Through its 3 O, As shares edges with 3 Ce, and corners with 3 Ce.", "Another structure of this formula, one from the Materials Project in space group P2_1/c, lies 14 meV per atom below the crystal. That structure has a formation energy of −2.734 eV per atom and 14.4 Å³ per atom, and is listed with 40 atoms in its primitive cell. On its own mesh of k-points, that structure's gap is 1.8 eV in r²SCAN+U (a full calculation may find another magnetic order, and a gap that differs by about 1 eV). The Materials Project or the COD lists a sample in that space group.", "The relaxed crystal is itself among the listed phases, one from the Materials Project, and the Materials Project or the COD lists a sample in its space group.", "The magnetic order is undecided, since the lowest states are too close to rank with confidence.", "The gap depends on the order: in r²SCAN+U and on the same k-points, another state, with opposed spins and no net moment, has a gap that is 0.06 eV wider.", "Occupations of the f shells' natural orbitals, out of 1 for each spin, with U = 1 eV on Ce: Ce, majority 0.99, 0.03, 0.02, 0.01 × 4 and minority 0.03, 0.02, 0.01 × 5.", "The band gap is direct, at a point near k = (0.5, 0.17, −0.5). Both edges of the gap belong to the majority spin. The valence bands are as high at the zone-boundary point k = (0.5, 0, 0), to within 0.01 eV. Here k is in the reciprocal axes of the conventional cell."]}, "run_times": {"relaxation_and_ground_state": ["r²SCAN+U single point, 20 runs: from 9 s (10 atoms, 48 k-points, light settings) to 47 s (10 atoms, 72 k-points, spin-polarised) on 4 vCPUs (AMD EPYC), summing to 9.4 min.", "r²SCAN+U single point, 3 runs (spin-polarised): from 12 s (20 atoms, 3×3×3 k-mesh, light settings) to 48 s (10 atoms, 280 k-points) on 16 vCPUs (AMD EPYC), summing to 94 s.", "r²SCAN+U search for the lowest filling of the orbitals, 2 runs (10 atoms, 24 k-points, spin-polarised, light settings): 13 to 17 s each on 4 vCPUs (AMD EPYC).", "r²SCAN+U relaxation (10 atoms, 72 k-points, spin-polarised, 9 steps): 64 s on 16 vCPUs (AMD EPYC).", "r²SCAN+U single point with band energies, 3 runs (10 atoms, 280 k-points, spin-polarised): from 33 s (bands at 9 k-points) to 37 s (bands at 146 k-points) on 16 vCPUs (AMD EPYC), summing to 1.8 min.", "Together these used 1.8 vCPU-hours."]}}